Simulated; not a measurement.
{"formula": "Rb2MnSc2S6", "space_group": "C2/m", "property": "refractive index and optical absorption", "method": {"name": "r²SCAN by independent particles, moved to HSE06's gap, without excitons, local fields, phonons or spin–orbit coupling", "program": "dft", "known_error": "We have no test on magnets, and in our tests on 54 other crystals with direct gaps over 1.2 eV, it missed the refractive index measured below the gap by 3% on average."}, "notes": ["In a magnet one shift for all transitions is crude, and those within an ion's own shell, which colour many such crystals, are missing.", "The onsets share the error of HSE06's gap. In our tests on 44 magnetic insulators of 3d metals, HSE06 missed the measured gap, mostly an edge of absorption, by 0.7 eV on average, and was usually too wide.", "Coordinates of k are in the reciprocal axes of the conventional cell.", "The remaining notes are on the crystal's structure and ground state.", "r²SCAN can choose the wrong magnetic order, or give one to a crystal that really has none."], "caution": "The crystal's structure or ground state is in some doubt; see the notes after the results.", "values": {"refractive_index_at_long_wavelengths": 2.59, "electronic_permittivity": 6.71, "refractive_index_at_589_nm": 2.75, "refractive_index_at_589_nm_by_polarisation": {"nearly perpendicular to the ab plane": 2.48, "along b": 2.82, "at 9° from a": 2.93}, "birefringence_at_long_wavelengths": 0.364, "birefringence_at_589_nm": 0.454, "abbe_number": null, "onset_of_direct_absorption_at_1_per_μm_eV": 1.39, "onset_above_band_gap_eV": 0.17, "onset_of_direct_absorption_at_10_per_μm_eV": 1.88, "direct_absorption_at_589_nm_per_μm": 9.3, "efficiency_of_an_ideal_solar_cell_0.5_μm_thick_by_direct_absorption_percent": 28.3}, "structure": {"cell": {"a": 6.38, "b": 10.976, "c": 8.09, "beta": 106.16}, "sites": [["Rb", "4g", 0, 0.1718, 0], ["Mn", "2c", 0, 0, 0.5], ["Sc", "4h", 0, 0.3327, 0.5], ["S", "4i", 0.2497, 0, 0.3255], ["S", "8j", 0.2189, 0.155, 0.6762]], "relaxed_in": "r²SCAN", "starting_structure": "a calculated one from the Alexandria database"}, "ground_state": {"method": "r²SCAN", "program": "dft", "energy_above_hull_meV_per_atom": 31, "magnetic_order": "ferromagnetic", "kind_of_order_is_decided_in_this_method": false}, "notes_on_the_results": {"notes": ["Every transition is moved up by 0.31 eV, which makes the least direct gap 1.35 eV, as in HSE06. The band gap in HSE06 is 1.22 eV, and without phonons nothing is absorbed between the two.", "The transition across r²SCAN's least direct gap, at the zone-boundary point k = (0, 0, 0.5), is weak: its Kane energy 2|p|²/m is 0.41 eV, as a mean over polarisations. That is summed over the 2 transitions within about 0.03 eV of the lowest. The first transition at that point whose mean Kane energy is 1 eV or more lies 0.90 eV higher.", "Some polarisation reaches 1 per μm at 1.37 eV, and at 1.48 eV all of them do, a spread of 0.11 eV. The first polarisation lies nearly perpendicular to the bc plane and the last nearly perpendicular to the ab plane, 79° apart.", "Up to 8 eV, the mean ε₂, smoothed by 0.1 eV, has 5 peaks, of which the lowest in energy and the most prominent are 4.6 at 2.4 eV, 5.7 at 4.4 eV, 6.7 at 5.3 eV and 5.6 at 6.1 eV.", "Light of 589 nm lies above the direct gap, so the index there is the real part of a complex one, which we haven't tested and which can change fast with the wavelength. The mean index doesn't rise from 656 nm to 486, where it is 2.87 and 2.57, so it has no Abbe number.", "Sunlight (AM1.5G) offers 39.2 mA/cm² above the band gap of 1.22 eV, of which a film 500 nm thick on a mirror, with no reflection at its front, absorbs 33.5 by direct transitions. With only the radiative loss of a perfect absorber with that gap, a film's efficiency would be 28.3%.", "The remaining notes are on the crystal's structure and ground state.", "The magnetic order is undecided, since the lowest states are too close to rank with confidence.", "Without a U, the gap in r²SCAN of a compound with moments on an open d shell can be several times too narrow."]}, "run_times": {"this_property": ["HSE06 single point with band energies, 2 runs (11 atoms, 30 k-points, bands at 5 k-points, spin-polarised): 34 to 44 s each on 16 vCPUs.", "PBEsol+U single point, 6 runs (11 atoms, 12 k-points, spin-polarised): 11 to 14 s each on 4 vCPUs (Intel Xeon), summing to 76 s.", "PBEsol+U search for the lowest filling of the orbitals (11 atoms, 12 k-points, spin-polarised, light settings): 9 s on 4 vCPUs (Intel Xeon).", "r²SCAN single point with independent-particle optics (11 atoms, 192 k-points, 112 bands, k·p interpolation between the k-points, spin-polarised): 80 s on 16 vCPUs (Intel Xeon).", "r²SCAN single point with independent-particle optics (11 atoms, 192 k-points, 1 k-point for the optics, 32 empty bands, spin-polarised): 54 s on 16 vCPUs (Intel Xeon).", "Together these used 62 vCPU-minutes."]}}